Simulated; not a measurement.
{"formula": "MgHgCd2Se4", "space_group": "I-42m", "property": "phonon spectrum", "method": {"name": "harmonic phonons by finite displacements in r²SCAN+rVV10", "program": "The DFT code for the forces and phonopy 4.13 for the interpolation, with our own scripts for the force constants and sums", "known_error": "In our tests of r²SCAN on insulators without moments, the highest optical frequency at Γ, without any longitudinal shift, was typically 1.3% from the measured one (91 crystals) and the entropy at 298 K 1.2% (62), with nine in ten within about 6 and 4%, but one soft polar mode was 30% too low."}, "notes": ["The force constants are from frozen waves at 4 distinct wavevectors, on a superlattice that is at least 12 Å across.", "The LO–TO splitting is from Born charges and ε∞ found by perturbation theory with r²SCAN.", "The optical frequencies at Γ are without the shift of the longitudinal modes.", "The sums over the modes are given whether or not the crystal survives to each temperature, and leave out anharmonicity and thermal expansion.", "An instability between the calculated wavevectors could be missed, as could a weak one to a uniform strain.", "The Debye temperature is that of a Debye spectrum with the same mean frequency, and can lie far from the usual one, which rests on the sound waves.", "The dispersion's lines are in the reciprocal axes of the conventional cell, and run from Γ up to the wave that doubles the primitive cell. A point with * is interpolated, which is least sure for the lowest branches, and can make a real mode imaginary. At ζ = 0 the longitudinal modes have their shift for that direction.", "Wavevectors q are in the reciprocal axes of the conventional cell.", "The values leave out spin–orbit coupling.", "The remaining notes are on the crystal's structure and ground state.", "Without spin–orbit coupling, a narrow gap in r²SCAN+rVV10 of a compound of Sb, Te, Hg or Tl can be too wide as well as too narrow.", "With spin–orbit coupling a gap in r²SCAN+rVV10 is usually too narrow, so it needn't be nearer the real one than the gap without."], "values": {"has_imaginary_modes": false, "highest_frequency_cm-1": 302, "optical_frequencies_at_gamma_cm-1": [31, 31, 42, 49, 67, 67, 130, 130, 154, 160, 163, 168, 171, 171, 175, 180, 180, 195, 278, 278, 289], "highest_longitudinal_frequency_at_gamma_cm-1": 302, "frequencies_at_zone_boundary_cm-1": {"q = (0, 0, 1)": [24, 24, 34, 37, 37, 39, 54, 54, 87, 109, 139, 139, 168, 171, 173, 173, 176, 176, 176, 187, 198, 281, 281, 300], "q = (1/2, 1/2, 0)": [24, 27, 27, 31, 36, 43, 60, 61, 102, 119, 129, 138, 159, 163, 165, 174, 176, 178, 186, 186, 195, 281, 283, 293], "q = (1/2, 0, 1/2)": [27, 32, 32, 44, 50, 53, 62, 62, 87, 115, 134, 136, 156, 166, 168, 171, 174, 181, 182, 193, 195, 282, 283, 291]}, "dispersion_cm-1": {"(ζ, 0, 0)": {"ζ = 0": [0, 0, 0, 31, 32, 42, 49, 67, 68, 130, 137, 154, 160, 163, 168, 171, 175, 176, 180, 193, 195, 278, 289, 295], "ζ = 1/4*": [20, 25, 31, 39, 44, 46, 47, 67, 67, 128, 132, 149, 160, 165, 167, 170, 174, 178, 180, 195, 195, 280, 286, 294], "ζ = 1/2*": [27, 29, 33, 44, 47, 57, 59, 65, 84, 123, 124, 140, 160, 166, 167, 168, 178, 179, 182, 193, 195, 283, 284, 290], "ζ = 3/4*": [26, 28, 33, 43, 45, 47, 53, 61, 91, 113, 131, 139, 164, 165, 169, 171, 178, 179, 185, 187, 194, 282, 285, 293], "ζ = 1": [24, 24, 34, 37, 37, 39, 54, 54, 87, 109, 139, 139, 168, 171, 173, 173, 176, 176, 176, 187, 198, 281, 281, 300]}, "(ζ, ζ, 0)": {"ζ = 0": [0, 0, 0, 31, 32, 42, 49, 67, 68, 130, 137, 154, 160, 163, 168, 171, 175, 176, 180, 193, 195, 278, 289, 295], "ζ = 1/8*": [13, 20, 30, 32, 38, 44, 48, 64, 70, 129, 134, 152, 160, 164, 167, 172, 173, 178, 179, 194, 195, 279, 287, 294], "ζ = 1/4*": [23, 30, 32, 34, 46, 51, 56, 59, 75, 127, 128, 147, 160, 165, 167, 170, 174, 178, 181, 192, 196, 281, 286, 291], "ζ = 3/8*": [25, 27, 33, 33, 39, 47, 58, 62, 91, 123, 128, 141, 160, 163, 165, 175, 175, 176, 184, 188, 196, 283, 284, 291], "ζ = 1/2": [24, 27, 27, 31, 36, 43, 60, 61, 102, 119, 129, 138, 159, 163, 165, 174, 176, 178, 186, 186, 195, 281, 283, 293]}, "(0, 0, ζ)": {"ζ = 0": [0, 0, 0, 31, 31, 46, 49, 67, 67, 130, 130, 154, 163, 168, 171, 171, 175, 180, 180, 187, 195, 278, 278, 302], "ζ = 1/4*": [11, 11, 23, 32, 32, 47, 48, 65, 65, 131, 131, 148, 164, 169, 172, 172, 175, 179, 179, 189, 194, 279, 279, 302], "ζ = 1/2*": [20, 20, 32, 32, 35, 44, 55, 61, 61, 135, 135, 135, 165, 171, 172, 172, 174, 178, 178, 192, 194, 280, 280, 301], "ζ = 3/4*": [24, 24, 35, 35, 35, 41, 56, 56, 74, 120, 138, 138, 167, 173, 173, 173, 174, 176, 176, 188, 197, 280, 280, 300], "ζ = 1": [24, 24, 34, 37, 37, 39, 54, 54, 87, 109, 139, 139, 168, 171, 173, 173, 176, 176, 176, 187, 198, 281, 281, 300]}}, "density_of_states": {"bin_width_cm-1": 20, "percent_of_modes": [0, 15, 14, 4, 2, 1, 10, 4, 21, 13, 0, 0, 0, 0, 12, 0]}, "mean_frequency_cm-1": 136, "mean_frequency_by_element_cm-1": {"Mg": 249, "Hg": 58, "Cd": 99, "Se": 145}, "debye_temperature_of_the_mean_frequency_K": 260, "widest_gap_cm-1": 80, "branch_groups": [{"branches": 21, "range_cm-1": [0, 198], "kinetic_energy_percent": {"Se": 54, "Cd": 29, "Hg": 14}}, {"branches": 3, "range_cm-1": [278, 302], "kinetic_energy_percent": {"Mg": 81, "Se": 19}}], "zero_point_energy_meV_per_atom": 25.2, "vibrational_free_energy_meV_per_atom": {"50 K": 23, "100 K": 16, "200 K": -11, "298 K": -50, "600 K": -211, "1000 K": -485}, "vibrational_entropy_J_per_K_mol_atoms": {"50 K": 8.9, "100 K": 18.7, "200 K": 32.9, "298 K": 42.2, "600 K": 59.2, "1000 K": 71.9}, "isochoric_heat_capacity_J_per_K_mol_atoms": {"50 K": 10.7, "100 K": 17.8, "200 K": 22.6, "298 K": 23.8, "600 K": 24.6, "1000 K": 24.8}, "isochoric_specific_heat_at_298_K_J_per_g_K": 0.249, "mean_on_site_force_constant_N_per_m": {"Mg": 97, "Hg": 68, "Cd": 90, "Se": 115}, "rms_displacement_along_one_axis_at_298_K_Å": {"Mg": 0.135, "Hg": 0.178, "Cd": 0.149, "Se": 0.13}, "rms_displacement_along_one_axis_at_0_K_Å": {"Mg": 0.062, "Hg": 0.048, "Cd": 0.048, "Se": 0.046}, "rms_displacement_by_axis_at_298_K_Å": {"Mg": {"c": 0.134, "perpendicular to c": 0.135}, "Hg": {"c": 0.176, "perpendicular to c": 0.179}, "Cd": {"c": 0.148, "perpendicular to c": 0.149}, "Se": {"c": 0.129, "perpendicular to c": 0.13}}}, "structure": {"cell": {"a": 6.058, "c": 12.167}, "sites": [["Mg", "2a", 0, 0, 0], ["Hg", "2b", 0, 0, 0.5], ["Cd", "4d", 0, 0.5, 0.25], ["Se", "8i", 0.2424, 0.2424, 0.1233]], "relaxed_in": "r²SCAN+rVV10", "starting_structure": "a calculated one from the Alexandria database"}, "ground_state": {"method": "r²SCAN+rVV10", "program": "dft", "energy_above_hull_meV_per_atom": 18, "magnetic_order": "none"}, "notes_on_the_results": {"notes": ["The zone's boundary is listed only where a wave doubles the cell. The softest mode there has 71% of its kinetic energy on Hg, 18% on Se and 10% on Cd, and moves the atoms mostly perpendicular to c. Hg moves furthest."]}, "run_times": {"this_property": ["r²SCAN+rVV10 single point (8 atoms, 128 k-points): 17 s on 4 vCPUs (AMD EPYC).", "r²SCAN+rVV10 single point, 34 runs: from 12 s (8 atoms, 128 k-points) to 30 s (16 atoms, 64 k-points) on 16 vCPUs (AMD EPYC), summing to 11 min.", "r²SCAN DFPT permittivity and Born charges with their ground state (8 atoms, 5×5×5 k-mesh, 8×8×8 k-mesh for the density and further k-points of its own for the field's response): 44 s on 16 vCPUs (AMD EPYC).", "phonopy, phonon spectrum and thermal properties from given force constants (8 atoms): 2 s on 4 vCPUs (AMD EPYC).", "phonopy, phonon density of states from given force constants (8 atoms): 2 s on 4 vCPUs (AMD EPYC).", "phonopy, phonon dispersion from given force constants (8 atoms): 1 s on 4 vCPUs (AMD EPYC).", "Together these used 3.1 vCPU-hours."]}}